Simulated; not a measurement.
{"formula": "Y2ZnGe2", "space_group": "C2/m", "property": "Bader charges", "method": {"name": "r²SCAN, with Bader's analysis of the density", "program": "our DFT code", "known_error": "In our tests on over 100 crystals, our DFT code's and VASP's mean charges of an element differed by 0.01 e in the median, and by about 0.3 e at most, in perchlorates, where our DFT code's match a calculation with all the electrons."}, "notes": ["Sites are numbered by element in the order of the structure's list, and are given only where an element's atoms differ by 0.05 e or more.", "A Bader charge is not an oxidation state: in a salt it's usually smaller, and in an alloy it also counts how the atoms share the space.", "Our own script averages the atoms' charges, and gives any maximum of the density on a bond between two like atoms of a non-metal or metalloid to those atoms.", "Electrons between the atoms, as in an electride, count as an atom's unless the density has a maximum there."], "caution": "The crystal's structure or ground state is in some doubt; see the notes after the results.", "values": {"mean_charges_e": {"Y": 1.53, "Zn": -0.23, "Ge": -1.42}, "charges_of_unlike_sites_e": {"Ge1": -1.21, "Ge2": -1.62}, "mean_basin_volumes_Å3": {"Y": 17.1, "Zn": 17.4, "Ge": 26.7}}, "structure": {"cell": {"a": 10.909, "b": 4.217, "c": 10.209, "beta": 116.69}, "sites": [["Y", "4i", 0.002, 0, 0.1739], ["Y", "4i", 0.1858, 0, 0.6042], ["Zn", "4i", 0.2919, 0, 0.1544], ["Ge", "4i", 0.3499, 0, 0.9276], ["Ge", "4i", 0.4692, 0, 0.6088]], "relaxed_in": "r²SCAN", "starting_structure": "a calculated one from the Alexandria database"}, "ground_state": {"method": "r²SCAN", "program": "our DFT code", "energy_above_hull_meV_per_atom": 68, "magnetic_order": "antiferromagnetic"}, "notes_on_the_results": {"notes": ["The remaining notes are on the crystal's structure and ground state.", "Only some starts reach its moments, and DFT often gives such a metal moments that the real one lacks, so this one's may not be real."]}, "run_times": {"this_property": ["Our DFT code, r²SCAN single point with Bader charges, 2 runs (20 atoms, 240 k-points, spin-polarised): 89 s to 2.5 min each on 16 vCPUs."]}}